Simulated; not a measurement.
{"formula": "SrZrSi2O7", "space_group": "P2_1/c", "property": "surface energy and band edges", "of": {"face": "(1 0 0)", "termination": "O, with O at 0.77 Å and Si at 1.09 Å beneath it as cut"}, "method": {"name": "r²SCAN on a slab, with HSE06 for the band edges that are marked so", "program": "dft", "known_error": "In our tests on ten faces, ionisation energies were on average 0.4 eV off in HSE06 and 0.8 in r²SCAN, and up to 1.1 and 1.7 too low (MgO), and seven faces' affinities 0.3 and 0.4 eV off on average, and up to 0.9 and 1.2; the surface energy is untested."}, "notes": ["The band edges are the crystal's own, and leave out the face's states in the gap.", "The cut breaks 4.9 Sr–O (2.59 Å) and 4.9 Zr–O (2.07 Å) bonds per nm², for the two new faces together.", "The slab is bare and stoichiometric. A learned potential (PET-OMat) chose its cut and starting positions, from which r²SCAN relaxed it, with its middle held. A reconstruction may have been missed.", "The remaining notes are on the crystal's structure and ground state.", "The gap in r²SCAN is typically 20 to 30% too narrow, by our tests."], "structure": {"cell": {"a": 7.782, "b": 8.085, "c": 10.087, "beta": 111.87}, "sites": [["Sr", "4e", 0.2168, 0.0181, 0.2052], ["Zr", "4e", 0.2437, 0.0112, 0.7543], ["Si", "4e", 0.1754, 0.7139, 0.9599], ["Si", "4e", 0.4353, 0.2477, 0.5421], ["O", "4e", 0.0251, 0.5921, 0.8498], ["O", "4e", 0.1317, 0.5944, 0.406], ["O", "4e", 0.196, 0.7053, 0.1251], ["O", "4e", 0.3103, 0.2301, 0.8752], ["O", "4e", 0.3285, 0.1345, 0.6176], ["O", "4e", 0.3678, 0.6553, 0.9384], ["O", "4e", 0.4884, 0.079, 0.1296]], "relaxed_in": "r²SCAN", "starting_structure": "a measured one from the Crystallography Open Database", "slab": {"atoms": 132, "thickness_A": 21.7, "surface_cell": {"a": 8.09, "b": 10.09, "gamma": 90.0}}}, "values": {"surface_energy_J_per_m2": 0.97, "ionisation_energy_eV": 7.81, "electron_affinity_eV": 2.28, "ionisation_energy_hse06_eV": 8.61, "electron_affinity_hse06_eV": 1.88, "gap_at_face_eV": 4.49, "filled_surface_states_above_valence_top_eV": 1.03, "tensile_surface_stress_averaged_over_directions_N_per_m": 1.3, "outer_atoms_move_out_from_slab_middle_A": {"O": -0.04}}, "ground_state": {"method": "r²SCAN", "program": "dft", "energy_above_hull_meV_per_atom": 9, "magnetic_order": "none"}, "run_times": {"this_property": ["The learned potential PET-OMat, first guess at the structure, which DFT may not use (44 atoms): 16 s on 4 vCPUs (AMD EPYC).", "The learned potential PET-OMat, screening and relaxations of candidate slabs, 5 runs: from 8 s (at most 128 atoms) to 14 min (at most 200 atoms, 7 faces) on 16 vCPUs, summing to 36 min.", "r²SCAN relaxation in a fixed cell (88 atoms, 4 k-points, cell with vacuum, 6 steps): 2.1 min on 4 vCPUs (Intel Xeon 6975P-C).", "r²SCAN single point, 2 runs: 54 s (44 atoms, 24 k-points) and 68 s (88 atoms, 6 k-points, cell with vacuum) on 4 vCPUs (Intel Xeon).", "r²SCAN relaxation in a fixed cell, 5 runs (cell with vacuum): from 60 s (88 atoms, 6 k-points, 8 steps) to 3.3 min (264 atoms, 2 k-points, 10 steps) on 16 vCPUs, summing to 8.6 min.", "r²SCAN single point, 9 runs: from 11 s (44 atoms, 30 k-points) to 2.2 min (264 atoms, 3 k-points, cell with vacuum) on 16 vCPUs (Intel Xeon), summing to 8.4 min.", "r²SCAN single point (44 atoms, 18 k-points): 25 s on 4 vCPUs (Intel Xeon).", "r²SCAN single point with band energies, 4 runs: from 11 s (44 atoms, 18 k-points, bands at 1 k-point) to 6.6 min (264 atoms, 3 k-points, bands at 10 k-points, cell with vacuum) on 16 vCPUs (Intel Xeon), summing to 11 min.", "r²SCAN single point with band energies (44 atoms, 12 k-points, bands at 1 k-point): 37 s on 4 vCPUs (Intel Xeon).", "HSE06 single point with band energies (44 atoms, 12 k-points, bands at 3 k-points): 59 s on 16 vCPUs (AMD EPYC).", "HSE06 single point, 3 runs (cell with vacuum): from 1.9 min (88 atoms, 4 k-points) to 7.0 min (176 atoms, 2 k-points) on 16 vCPUs (Intel Xeon), summing to 11 min.", "Together these used 21 vCPU-hours.", "These runs were for 3 cuts of its faces together."]}}